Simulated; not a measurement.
{"formula": "CsPbI2Br", "space_group": "Pnma", "property": "relaxed structure and ground state", "method": {"name": "vdW-DF2", "program": "VASP 6.6.1", "in_general": "The crystal is relaxed with density functional theory in VASP, a plane-wave PAW code, using vdW-DF2, a nonlocal van der Waals functional, with spin. DFT starts from a learned potential's guess (PET-MAD or PET-OMat) where that lies near the starting structure, and from the starting structure too where the guess goes far. A few collinear magnetic orders are tried wherever a moment survives, and the relaxation keeps the starting symmetry unless such an order lowers it. All this is at 0 K, for perfectly ordered crystals, without zero-point energy, spin–orbit coupling or a Hubbard U. VASP gives the energies, forces and stresses, and our own optimiser moves the atoms and the cell, with the stress corrected for the finite cutoff.", "caveats": ["Spin–orbit coupling, which is left out, may narrow this gap. In our tests on 186 insulators with lead, pooled over methods from PBE and r²SCAN to hybrids and G₀W₀, it took 0.3 eV off the gap in the median, and up to 1.4.", "The real perovskite has I and Br mixed. This is an ordered model of it."]}, "structure": {"cell": {"a": 9.355, "b": 11.996, "c": 8.751}, "sites": [["Cs", "4c", 0.0877, 0.25, 0.5009], ["Pb", "4a", 0, 0, 0], ["I", "8d", 0.1974, 0.552, 0.6898], ["Br", "4c", 0.4761, 0.25, 0.596]], "relaxed_in": "vdW-DF2", "starting_structure": "a guess, made by putting Br on a third of the I sites of the black orthorhombic CsPbI3 from the Crystallography Open Database", "before_relaxation": {"space_group": "Pnma", "cell": {"a": 8.708, "b": 12.264, "c": 8.427}, "sites": [["Cs", "4c", 0.0616, 0.25, 0.4799], ["Pb", "4a", 0, 0, 0], ["I", "8d", 0.1987, 0.5327, 0.6955], ["Br", "4c", 0.497, 0.25, 0.5646]]}}, "values": {"volume_Å3_per_atom": 49.1, "density_g_per_cm3": 4.56, "formation_energy_eV_per_atom": -1.219, "band_gap_eV": 2.05, "least_direct_gap_eV": 2.05, "magnetic_order": "none"}, "notes_on_the_results": {"notes": ["Relaxed CsPbI₂Br: space group Pnma, 20 atoms in the primitive cell, 49.10 Å³ per atom, 4.56 g/cm³", "Neighbours: Cs has 2 Br at 3.68 and 3.73 Å and 6 I (2 at 3.94, 2 at 4.11 and 2 at 4.14 Å). Pb has 2 Br at 3.12 Å and 4 I at 3.34 Å [PbBr₂I₄ octahedron]. I has 2 Pb at 3.34 Å (147° apart) and 3 Cs (1 at 3.94, 1 at 4.11 and 1 at 4.14 Å). Br has 2 Pb at 3.12 Å (148° apart) and 2 Cs at 3.68 and 3.73 Å.", "DFT ends in this structure both from the starting structure and from a learned potential's guess.", "Formation energy: −1.219 eV per atom, from bcc Cs (space group Im-3m), fcc Pb (space group Fm-3m), solid I₂ (space group Cmce) and solid Br₂ (space group Cmce).", "Magnetism: no moments survive from a start with parallel spins.", "Band gap (vdW-DF2): 2.05 eV, direct, at Γ. Spin–orbit coupling, which is left out, may narrow this gap. In our tests on 186 insulators with lead, pooled over methods from PBE and r²SCAN to hybrids and G₀W₀, it took 0.3 eV off the gap in the median, and up to 1.4."]}, "run_times": {"this_calculation": ["The learned potential PET-MAD, first guess at the structure, which DFT may not use (20 atoms): 11 s on 4 vCPUs (AMD EPYC).", "VASP, vdW-DF2 single point, 2 runs (20 atoms, spin-polarised, light settings): 4.3 min (4 k-points) and 4.9 min (8 k-points) on 32 vCPUs (AMD EPYC).", "The learned potential PET-OMat, finite-difference Hessian to precondition DFT's relaxation, 4 runs (20 atoms): 9 to 11 s each on 4 vCPUs (AMD EPYC), summing to 39 s.", "VASP, vdW-DF2 relaxation, 4 runs (20 atoms): from 3.1 min (4 k-points, 3 steps) to 11 min (4 k-points, 9 steps) on 32 vCPUs (AMD EPYC), summing to 26 min.", "VASP, vdW-DF2 single point with band energies (20 atoms, 12 k-points, bands at 51 k-points): 5.3 min on 32 vCPUs (AMD EPYC).", "Together these used 22 vCPU-hours."]}}